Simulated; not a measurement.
{"formula": "SrGaOsO6", "space_group": "P312", "property": "Mössbauer parameters", "of": {"nucleus": "189Os"}, "method": {"name": "r²SCAN", "program": "dft", "known_error": "These runs use the DFT code's usual PAW data, as the ground state did."}, "notes": ["The parameters are for atoms at rest. Velocities are for the γ ray of 36.2 keV. The coupling is eQVzz, for the ground level's tabulated quadrupole moment Q of +860 mb (Stone, IAEA, INDC(NDS)-0833, 2021).", "The hyperfine field rests on the calculated magnetic order, leaves out its orbital and dipolar parts, which can be as large, and isn't given as a value. It has hardly been tested at this nucleus, and may be several times off.", "The isomer shift is against a source of ¹⁸⁹Ir, from the density at the nucleus by a straight line that is fitted to the measured shifts of 5 sites. So few sites, none of them in an alloy, make the known error itself unsure, and three of them are complex ions, which we calculated in salts of our own choice. We haven't compared this nucleus's calculated couplings with measured ones.", "Spin–orbit coupling is left out, which can move the gradients at and beside Os. In our tests it moved some heavy elements' by next to nothing, and Bi's in Bi₂Se₃ by over half.", "The gradients are those of the magnetic state, whose order, uneven filling of the orbitals or slight distortion can give a site a gradient or an asymmetry that the structure's symmetry forbids.", "The gradient at Os depends on how its open d shell is filled, which spin–orbit coupling, left out here, can change. In our tests on four salts of Fe with nearly degenerate d orbitals, the splittings were mostly 1.6 to 3 times too large.", "The remaining notes are on the crystal's structure and ground state.", "The ground state's two gaps alone don't show whether spin–orbit coupling has inverted the bands.", "The magnetic orders were compared without spin–orbit coupling, which is strong on Os, and can change which is lowest.", "r²SCAN can choose the wrong magnetic order, or give one to a crystal that really has none."], "caution": "The crystal's structure or ground state is in some doubt; see the notes after the results.", "structure": {"cell": {"a": 5.162, "c": 5.289}, "sites": [["Sr", "1a", 0, 0, 0], ["Ga", "1d", "1/3", "2/3", 0.5], ["Os", "1f", "2/3", "1/3", 0.5], ["O", "6l", 0.3956, 0.0123, 0.7029]], "relaxed_in": "r²SCAN", "starting_structure": "a calculated one from the Alexandria database"}, "values": {"sites": {"Os": {"isomer_shift_mm_per_s": -1.89, "quadrupole_coupling_mm_per_s": -24.87, "Vzz_1e21_V_per_m2": -34.9, "asymmetry": 0.19, "Vzz_axis": "along c", "contact_hyperfine_field_T": null}}}, "ground_state": {"method": "r²SCAN", "program": "dft", "energy_above_hull_meV_per_atom": 36, "magnetic_order": "antiferromagnetic"}, "notes_on_the_results": {"notes": ["At Os the calculation gives a contact hyperfine field of size 30.4 T.", "By Löwdin's projections in the DFT code, Os's d orbitals hold 5.45 electrons, and dxy + dx²−y² − (dxz + dyz)/2 − dz² is −0.30, with z along the axis of Vzz. These counts move charge from anions to cations, so they compare only between sites with like neighbours, and to about 0.03 electron. A positive imbalance makes Vzz more positive, but uneven p orbitals, which aren't counted, often outweigh it.", "The remaining notes are on the crystal's structure and ground state.", "Without a U, the gap in r²SCAN of a compound with moments on an open d shell can be several times too narrow."]}, "run_times": {"this_property": ["r²SCAN single point with electric field gradients (18 atoms, 500 k-points, spin-polarised): 88 s on 16 vCPUs (Intel Xeon).", "r²SCAN single point (18 atoms, 500 k-points, spin-polarised): 1.8 min on 16 vCPUs (Intel Xeon).", "Together these used 53 vCPU-minutes."]}}